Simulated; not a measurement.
{"formula": "C12H8Cl2N4Ni", "space_group": "Fdd2", "property": "orbital make-up of the electronic states", "method": {"name": "r²SCAN+rVV10, with Löwdin's projections of the states", "program": "our DFT code", "known_error": "In our tests on 61 crystals, our DFT code and VASP agreed within 0.05 eV on a centre and 1 point on a share nine times in ten, but another choice of orbitals often changes a share by 10 to 60% of itself, and typically moves a centre by 0.1 eV, or by 0.3 for an early metal's d and 0.7 for a metal's p."}, "notes": ["Our DFT code projects the states on free atoms' orbitals, made orthogonal by Löwdin's method, and our own script averages over energy, so counts and shares are approximate.", "A shell's centre is the mean energy of the middle 80% of its filled states, over all its element's atoms, and its marks are the means around their 10% and 90% points. Its count includes its share of the bonds, so a formally empty shell has one too.", "Energies are from the valence-band top, and states are counted down to −12 eV. A shell may have gaps between its marks, so its centre is a mean and needn't be a level. Weight in a distant band can pull a mark far out, and the centre too.", "The shares of the highest filled and the lowest empty state are means over any states that are degenerate with them. Those within 0.3 eV can differ, since a flatter band nearby can outweigh that state.", "The rest of the states lies in shells that aren't named, such as most elements' outer s, or in no orbital, as between the atoms. Most metals' empty p shells aren't projected on, so their neighbours' counts and shares take in part of that weight.", "The remaining notes are on the crystal's structure and ground state.", "Without a U, the gap in r²SCAN+rVV10 of a compound with moments on an open d shell can be several times too narrow.", "r²SCAN+rVV10 can choose the wrong magnetic order, or give one to a crystal that really has none."], "caution": "Some of these results are doubtful; see the notes after them.", "values": {"filled_shells": {"Ni 3d": {"electrons_per_atom": 8.3, "centre_eV": -1.69, "lower_mark_eV": -4.0, "upper_mark_eV": -0.4}, "C 2p": {"electrons_per_atom": 2.6, "centre_eV": -5.56, "lower_mark_eV": -9.9, "upper_mark_eV": -2.1}, "N 2p": {"electrons_per_atom": 3.4, "centre_eV": -4.17, "lower_mark_eV": -7.1, "upper_mark_eV": -2.2}, "H 1s": {"electrons_per_atom": 0.7, "centre_eV": -6.47, "lower_mark_eV": -10.2, "upper_mark_eV": -3.9}, "Cl 3p": {"electrons_per_atom": 5.6, "centre_eV": -2.11, "lower_mark_eV": -3.9, "upper_mark_eV": -0.6}}, "shares_within_0.3_eV_of_the_valence_band_top_percent": {"Ni 3d": 36, "Cl 3p": 33, "N 2p": 18, "C 2p": 3, "H 1s": 2, "the rest": 7}, "shares_within_0.3_eV_of_the_conduction_band_bottom_percent": {"C 2p": 59, "N 2p": 19, "Ni 3d": 15, "Cl 3p": 4, "the rest": 4}, "shares_of_the_highest_filled_state_percent": {"Ni 3d": 38, "Cl 3p": 28, "N 2p": 22, "C 2p": 3, "H 1s": 2, "the rest": 8}, "shares_of_the_lowest_empty_state_percent": {"C 2p": 73, "N 2p": 22, "Ni 3d": 1, "the rest": 4}, "other_spins_edge_below_the_valence_band_top_eV": 0.35, "other_spins_edge_above_the_conduction_band_bottom_eV": 0.01, "top_and_bottom_have_opposite_spins": false}, "structure": {"cell": {"a": 25.865, "b": 26.731, "c": 3.54}, "sites": [["Ni", "8a", 0, 0, 0], ["C", "16b", 0.002, 0.1101, 0.0322], ["C", "16b", 0.0152, 0.3414, 0.6066], ["C", "16b", 0.0223, 0.1972, 0.1362], ["C", "16b", 0.0681, 0.3328, 0.6612], ["C", "16b", 0.0809, 0.4207, 0.5605], ["C", "16b", 0.1009, 0.3735, 0.6336], ["N", "16b", 0.0301, 0.4287, 0.515], ["N", "16b", 0.0543, 0.2272, 0.1647], ["H", "16b", 0.0426, 0.102, 0.9889], ["H", "16b", 0.0824, 0.2957, 0.7232], ["H", "16b", 0.1056, 0.4533, 0.5399], ["H", "16b", 0.1079, 0.1186, 0.4235], ["Cl", "16b", 0.0594, 0.0234, 0.5084]], "relaxed_in": "r²SCAN+rVV10", "starting_structure": "a measured one from the Crystallography Open Database"}, "ground_state": {"method": "r²SCAN+rVV10", "program": "our DFT code", "energy_above_hull_meV_per_atom": 274, "magnetic_order": "ferromagnetic", "kind_of_order_is_decided_in_this_method": false}, "notes_on_the_results": {"notes": ["What a shell has below the lowest energy that is counted, as in the 2s bands of N, O and F, is left out, so its count can be short. That limit may run through a band here, so the marks and centres of H 1s may depend on it.", "The remaining notes are on the crystal's structure and ground state.", "The crystal's relaxation began in space group Cc with 54 atoms in the primitive cell, and ended within 0.03 Å of the higher symmetry of space group Fdd2.", "The magnetic order is undecided, since the lowest states are too close to rank with confidence."]}, "run_times": {"this_property": ["Our DFT code, r²SCAN+rVV10 single point with density of states (54 atoms, 147 k-points, 1,280-point k-mesh for the density of states, spin-polarised): 20 min on 16 vCPUs (AMD EPYC)."]}}